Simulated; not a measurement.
{"formula": "C12H8Cl2CuN4", "space_group": "P2_1/c", "property": "Bader charges", "method": {"name": "r²SCAN+rVV10, with Bader's analysis of the density", "program": "our DFT code", "known_error": "In our tests on over 100 crystals, our DFT code's and VASP's mean charges of an element differed by 0.01 e in the median, and by about 0.3 e at most, in perchlorates, where our DFT code's match a calculation with all the electrons."}, "notes": ["Sites are numbered by element in the order of the structure's list, and are given only where an element's atoms differ by 0.05 e or more.", "A Bader charge is not an oxidation state: in a salt it's usually smaller, and in an alloy it also counts how the atoms share the space.", "Our own script averages the atoms' charges, and gives any maximum of the density on a bond between two like atoms of a non-metal or metalloid to those atoms.", "The remaining notes are on the crystal's structure and ground state.", "Without a U, the gap in r²SCAN+rVV10 of a compound with moments on an open d shell can be several times too narrow.", "r²SCAN+rVV10 can choose the wrong magnetic order, or give one to a crystal that really has none."], "structure": {"cell": {"a": 3.659, "b": 13.308, "c": 12.729, "beta": 96.04}, "sites": [["Cu", "2a", 0, 0, 0], ["C", "4e", 0.0265, 0.163, 0.3693], ["C", "4e", 0.1125, 0.7406, 0.1956], ["C", "4e", 0.1233, 0.6624, 0.6562], ["C", "4e", 0.1144, 0.2149, 0.0098], ["C", "4e", 0.1438, 0.1863, 0.4746], ["C", "4e", 0.3007, 0.114, 0.5484], ["N", "4e", 0.012, 0.6412, 0.5548], ["N", "4e", 0.4391, 0.0589, 0.6105], ["H", "4e", 0.0441, 0.087, 0.3396], ["H", "4e", 0.2119, 0.7254, 0.2771], ["H", "4e", 0.2006, 0.1939, 0.0907], ["H", "4e", 0.2229, 0.5996, 0.7053], ["Cl", "4e", 0.3453, 0.545, 0.3677]], "relaxed_in": "r²SCAN+rVV10", "starting_structure": "a measured one from the Crystallography Open Database"}, "values": {"mean_charges_e": {"Cu": 1.06, "C": 0.36, "N": -1.28, "H": 0.14, "Cl": -0.64}, "charges_of_unlike_sites_e": {"C1": 0.01, "C2": 0.0, "C3": 0.52, "C4": 0.58, "C5": 0.09, "C6": 0.94, "N1": -1.32, "N2": -1.25, "H1": 0.16, "H2": 0.1, "H3": 0.13, "H4": 0.16}, "mean_basin_volumes_Å3": {"Cu": 10.4, "C": 10.4, "N": 17.5, "H": 5.8, "Cl": 28.4}}, "ground_state": {"method": "r²SCAN+rVV10", "program": "our DFT code", "energy_above_hull_meV_per_atom": 309, "magnetic_order": "antiferromagnetic"}, "notes_on_the_results": {"notes": ["The remaining notes are on the crystal's structure and ground state.", "Its volume ends 6% smaller than in the measured structure from which it began. The calculation leaves out thermal and zero-point expansion."]}, "run_times": {"this_property": ["Our DFT code, r²SCAN+rVV10 single point with Bader charges (108 atoms, 32 k-points, spin-polarised): 4.8 min on 16 vCPUs (Intel Xeon)."]}}